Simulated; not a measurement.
{"formula": "BaLaNiTe3", "space_group": "Cmcm", "property": "effective masses", "method": {"name": "r²SCAN+rVV10 without spin–orbit coupling or phonons, as the bare bands' conductivity masses, averaged over each edge's carriers at 300 K", "program": "The DFT code and BoltzTraP2 26.3.1", "known_error": "We have no test on magnets, whose masses depend strongly on the functional."}, "notes": ["A carrier's mass is the harmonic mean over directions.", "The distance to the next band is the least at one k-point, among the states within 0.1 eV of the edge.", "The masses are averaged over magnetic domains.", "The moments are held in their order, which a real crystal may have lost at 300 K. Another order, even of nearly the same energy, can halve or double a heavy mass.", "The remaining notes are on the crystal's structure and ground state.", "The ground state's band edges weren't searched for again with spin–orbit coupling, so its gap with that may be too wide. The ground state's two gaps alone don't show whether spin–orbit coupling has inverted the bands.", "r²SCAN's large moments can open a gap in a chalcogenide or pnictide of Fe, Co or Ni that is really a metal, as FeSe is, though a real gap may also be over twice as wide.", "r²SCAN+rVV10 can choose the wrong magnetic order, or give one to a crystal that really has none."], "caution": "Some of these results are doubtful; see the notes after them.", "structure": {"cell": {"a": 4.559, "b": 14.32, "c": 12.037}, "sites": [["Ba", "4c", 0, 0.2546, 0.25], ["La", "4a", 0, 0, 0], ["Ni", "4c", 0, 0.5352, 0.25], ["Te", "4c", 0, 0.9389, 0.25], ["Te", "8f", 0, 0.3564, 0.5732]], "relaxed_in": "r²SCAN+rVV10", "starting_structure": "a calculated one from the Alexandria database"}, "values": {"electron_mass_mₑ": 1.6, "electron_masses_by_direction_mₑ": {"along a": 1.4, "along b": 1.7, "along c": 1.9}, "electron_density_of_states_mass_mₑ": 1.8, "effective_density_of_conduction_states_at_300_K_per_cm3": 6.1e+19, "distance_to_the_next_conduction_band_of_its_spin_eV": 0.01, "hole_mass_mₑ": 0.8, "hole_masses_by_direction_mₑ": {"along a": 0.5, "along c": 0.81, "along b": 1.9}, "hole_density_of_states_mass_mₑ": 0.96, "effective_density_of_valence_states_at_300_K_per_cm3": 2.4e+19, "distance_to_the_next_valence_band_of_its_spin_eV": 0.0}, "ground_state": {"method": "r²SCAN+rVV10", "program": "dft", "energy_above_hull_meV_per_atom": 105, "magnetic_order": "antiferromagnetic"}, "notes_on_the_results": {"notes": ["Spin–orbit coupling, which is left out, takes much of r²SCAN+rVV10's gap, so the real masses may be far from these, and even several times lighter.", "The gap of these bands, 0.23 eV, is well under HSE06's, 0.96, but HSE06 can overstate the gaps of such compounds, so either may be the nearer.", "The real crystal may be a metal, without these band edges.", "The magnetic cell is twice as large as the crystal's primitive cell. That folds the bands, so the next band can be the same one, brought from another wavevector."]}, "run_times": {"this_property": ["r²SCAN+rVV10 single point with band energies, 7 runs (24 atoms, 160 k-points, spin-polarised): from 49 s (bands at 1 k-point) to 10 min (bands at 250 k-points) on 16 vCPUs, summing to 37 min.", "BoltzTraP2, band interpolation and Boltzmann transport (24 atoms, 16 bands, 600 irreducible k-points): 12 s on 4 vCPUs (AMD EPYC).", "Together these used 9.9 vCPU-hours."]}}